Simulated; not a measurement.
{"formula": "Ba3P6O6N8", "space_group": "P-3", "property": "point defect", "of": {"defect": "Mn on Ba's site", "site": ["Ba", "2d", "1/3", "2/3", 0.1146]}, "method": {"name": "HSE06 supercell at one k-point, with the atoms held where r²SCAN left them after a search in PBEsol, and corrected for its size", "program": "VASP 6.6.1, with our DFT code for the band gap and the permittivities, and pydefect 0.10.1 for the correction", "known_error": "Twelve levels of V to Ni in five semiconductors, none an oxide or halide, lay 0.2 eV too near the valence band on average and up to 0.75."}, "notes": ["VASP then ran HSE06 on five of the defect's structures and on the perfect cell, with the atoms held. Those are the states that were stable in r²SCAN or might become so, with any other spin that lay lowest in PBEsol but that neither of the two could hold, and the hybrid hasn't tested any other charge. The valence-band top is the perfect cell's highest level, moved by r²SCAN's step from its k-point to the true top, and the gap of 6.0 eV is HSE06's by our DFT code.", "Only the nearest neighbours are listed, so longer bonds may be left out.", "The remaining notes are on the crystal's structure and ground state.", "The gap in r²SCAN is typically 20 to 30% too narrow, by our tests."], "caution": "Some of these results are doubtful; see the notes after them.", "values": {"host_band_gap_eV": 6.03, "stable_charges": [0, -1, -2], "transition_levels": [{"charges": "0/-1", "above_valence_band_eV": 4.46, "below_conduction_band_eV": 1.57}, {"charges": "-1/-2", "above_valence_band_eV": 5.55, "below_conduction_band_eV": 0.47}]}, "structure": {"cell": {"a": 7.419, "c": 6.333}, "sites": [["Ba", "1a", 0, 0, 0], ["Ba", "2d", "1/3", "2/3", 0.1146], ["P", "6g", 0.1763, 0.4002, 0.6027], ["O", "6g", 0.0772, 0.3679, 0.8211], ["N", "2d", "1/3", "2/3", 0.5724], ["N", "6g", 0.0229, 0.3283, 0.4019]], "relaxed_in": "r²SCAN", "starting_structure": "a measured one from the Crystallography Open Database"}, "ground_state": {"method": "r²SCAN", "program": "our DFT code", "energy_above_hull_meV_per_atom": 0, "magnetic_order": "none"}, "notes_on_the_results": {"notes": ["Charges from +3 to −3 were calculated, in a supercell of 69 atoms whose images lie 9.8 Å apart. There, at one mean-value k-point, away from Γ, VASP relaxed 47 defect structures with PBEsol, and then, with r²SCAN, the best at each charge that the defect held. A relaxation stops, often at its first step in the second functional, once it is predicted to gain under 4 meV more in the first or 8 meV in the second, and that gain is counted. One that runs out of steps may have up to 50 meV left. The size correction (after Kumagai and Oba) uses a static permittivity of 9.9 to 11.0 by axis. Of two sites it is on the one that is lowest at a charge of +3, by 1.23 eV in PBEsol. Its other charges were started only there, and on another site its levels may differ.", "As the Fermi level rises through the gap, the defect's charge goes from 0 to −1, then −2. (0/−1) lies 4.46 eV above the valence-band top and 1.57 eV below the conduction-band bottom. (−1/−2) lies 5.55 eV above the valence-band top and 0.47 eV below the conduction-band bottom. No positive state was found to be stable in the gap.", "Counting from the valence-band top, the study from r²SCAN's energies, in the same gap, has (0/−1) at 4.31 eV; (−1/−3) at 5.42 eV.", "At a charge of 0, with five unpaired electrons and 98% of the atoms' spin on one Mn, it has 3 O at 2.05 to 2.57 Å and 2 N at 2.10 to 2.79 Å, where Ba had 6 O at 2.79 to 2.95 Å and 5 N at 2.90 to 3.43 Å (of which 3 O are now 3.43 to 4.19 Å away and 3 N are now 3.48 to 3.78 Å away), and lies 1.1 Å off the site. At a charge of −1, with four unpaired electrons and 97% of the atoms' spin on one Mn, it has 3 O at 2.02 to 2.96 Å and 1 N at 2.09 Å, where Ba had 6 O at 2.79 to 2.95 Å and 5 N at 2.90 to 3.43 Å (of which 3 O are now 3.52 to 4.49 Å away and 4 N are now 3.12 to 4.06 Å away), and lies 1.5 Å off the site. At a charge of −2, with five unpaired electrons and 92% of the atoms' spin on one Mn, it has 1 N at 1.98 Å and 3 O at 2.01 to 2.78 Å, where Ba had 6 O at 2.79 to 2.95 Å and 5 N at 2.90 to 3.43 Å (of which 3 O are now 3.62 to 4.61 Å away and 4 N are now 3.29 to 4.03 Å away), and lies 1.6 Å off the site.", "At a charge of −3 at least one starting structure didn't settle, or rearranged the whole cell, and is left out. Where Mn has a partly filled d or f shell, its levels are less sure, since its structures and spins come from semilocal functionals, and a hybrid too can misplace such a shell.", "These further numbers aren't settled. A state at a charge of +3 isn't counted, since a carrier is held only weakly or loosely, and a distortion that wasn't calculated might trap it. If it is counted, then by HSE06's own states, at +3, 0, −1, −2 and −3, the uncounted state at a charge of +3 misses being stable by 0.53 eV. The energy of so spread a hole depends on the cell. At its one k-point, the perfect crystal's highest filled level lies 0.27 eV below the valence-band top, and the hole gains up to 0.14 eV by exchange with itself.", "In the study in r²SCAN, the last electron at a charge of −2 is bound hardly more deeply, if at all, than one that traps itself in the perfect crystal, which gains 1.42 eV with its self-interaction avoided. So it may belong or pass to the host, and that charge may not be stable. HSE06 often makes so wide a gap too narrow, by a few tenths of an eV or, in the widest, by over 2 eV, so levels may lie further from one edge or both than is given, and one just inside the true gap may be missed."]}, "run_times": {"this_property": ["Our DFT code, r²SCAN single point (23 atoms, 36 k-points): 11 s on 4 vCPUs (AMD EPYC).", "Our DFT code, HSE06 single point with band energies (23 atoms, 18 k-points, bands at 2 k-points): 61 s on 16 vCPUs (AMD EPYC).", "Our DFT code, r²SCAN single point with band energies (23 atoms, 80 k-points, bands at 4 k-points): 15 s on 4 vCPUs (AMD EPYC).", "Our DFT code, r²SCAN DFPT Γ-point phonons, permittivity and Born charges with their ground state (23 atoms, 36 k-points, further k-points of its own for the field's response): 33 s on 16 vCPUs (AMD EPYC).", "pydefect, finite-size charge corrections, 54 runs: 2 to 4 s each on 4 vCPUs, summing to 2.0 min.", "Its runs, timed or not, include those on the perfect crystal, and the semilocal search for the defect's structures."]}}